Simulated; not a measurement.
{"formula": "Ag2CoF5", "space_group": "Pbam", "property": "orbital make-up of the electronic states", "method": {"name": "r²SCAN+U+rVV10 (U = 2.3 eV on Co), with Löwdin's projections of the states", "program": "our DFT code", "known_error": "In our tests on eleven compounds of Cr to Ni, VASP's U, which acts on other orbitals than our DFT code's, gave the d states 1 to 9 points more of the valence edge, in one made the lowest empty state another band's, and moved the d states' centre up by up to 0.4 eV and the anion's p down by up to 0.6 in the five where those were compared, while another choice of orbitals often changes a share by 10 to 60% of itself."}, "notes": ["Our DFT code projects the states on free atoms' orbitals, made orthogonal by Löwdin's method, and our own script averages over energy, so counts and shares are approximate.", "A shell's centre is the mean energy of the middle 80% of its filled states, over all its element's atoms, and its marks are the means around their 10% and 90% points. Its count includes its share of the bonds, so a formally empty shell has one too.", "What a shell has below the lowest energy that is counted, as in the 2s bands of N, O and F, is left out, so its count can be short.", "Energies are from the Fermi level, and states are counted down to −12 eV. A shell may have gaps between its marks, so its centre is a mean and needn't be a level. Weight in a distant band can pull a mark far out, and the centre too.", "The U lowers the filled states of the shell that it acts on and raises the empty ones, so these figures depend on its size.", "Densities of states are of both spins, and are converged to about 5%, except beside narrow peaks and in dips. Those at the Fermi level are averaged over about 0.1 eV, so beside a steep edge they take in its tail.", "The rest of the states lies in shells that aren't named, such as most elements' outer s, or in no orbital, as between the atoms. Most metals' empty p shells aren't projected on, so their neighbours' counts and shares take in part of that weight.", "The remaining notes are on the crystal's structure and ground state.", "r²SCAN+U+rVV10 can choose the wrong magnetic order, or give one to a crystal that really has none."], "caution": "The crystal's structure or ground state is in some doubt; see the notes after the results.", "structure": {"cell": {"a": 6.363, "b": 9.529, "c": 3.18}, "sites": [["Ag", "4g", 0.0279, 0.3287, 0], ["Co", "2b", 0, 0, 0.5], ["F", "2d", 0, 0.5, 0.5], ["F", "4g", 0.1586, 0.0787, 0], ["F", "4h", 0.151, 0.8177, 0.5]], "relaxed_in": "r²SCAN+U+rVV10 (U = 2.3 eV on Co)", "starting_structure": "a calculated one from the Alexandria database"}, "values": {"filled_shells": {"Ag 4d": {"electrons_per_atom": 9.7, "centre_eV": -1.52, "lower_mark_eV": -4.1, "upper_mark_eV": -0.7}, "Co 3d": {"electrons_per_atom": 7.0, "centre_eV": -3.18, "lower_mark_eV": -6.1, "upper_mark_eV": -0.5}, "F 2p": {"electrons_per_atom": 5.7, "centre_eV": -4.01, "lower_mark_eV": -5.7, "upper_mark_eV": -1.4}}, "states_at_the_fermi_level_per_eV_per_atom": 0.58, "mean_states_per_eV_per_atom_in_ranges_from_the_fermi_level": {"−1.5 to 0 eV": 1.48, "−0.3 to 0 eV": 0.45, "0 to 0.3 eV": 0.42, "0 to 1.5 eV": 0.084}, "shares_at_the_fermi_level_percent": {"Co 3d": 45, "Ag 4d": 32, "F 2p": 22, "the rest": 1}, "states_at_the_fermi_level_per_eV_per_atom_of_its_element": {"Ag 4d": 0.74, "Co 3d": 2.05, "F 2p": 0.21}}, "ground_state": {"method": "r²SCAN+U+rVV10", "program": "our DFT code", "energy_above_hull_meV_per_atom": 21, "magnetic_order": "ferromagnetic"}, "notes_on_the_results": {"notes": ["Within 1.5 eV of the Fermi level the density of states, per eV and atom and averaged over about 0.1 eV, is highest (2.33) at −1.35 eV. It stays above half of that from −1.68 to −0.63 eV, which reaches beyond those 1.5 eV. Within 1.5 eV of the Fermi level it is lowest (0.000) at +1.30 eV.", "The remaining notes are on the crystal's structure and ground state.", "The electrons with a U may settle in several states, and this is the lowest that a search found in this cell.", "The crystal comes out as a metal with its U, which suits insulators: a U favours moments, and an order of charges or orbitals that would open a gap can be missed."]}, "run_times": {"this_property": ["Our DFT code, r²SCAN+U+rVV10 single point with density of states (16 atoms, 264 k-points, 1,617-point k-mesh for the density of states, spin-polarised): 97 s on 16 vCPUs (AMD EPYC)."]}}